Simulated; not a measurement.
{"formula": "BaCa7", "space_group": "Fm-3m", "property": "magnetic moments under pressure", "method": {"name": "r²SCAN, from cells of slightly less and more volume with the shape and atoms relaxed, at 0 K", "program": "dft", "known_error": "In our tests of r²SCAN on three strongly magnetic metals, the net moment's fall with pressure was within 12% of the measured one in two of them, but three times too small in YFe₂, and in 29 crystals whose d ln m/d ln V was 1 or more, another meta-GGA found no magnetic order in half, and typically differed by a factor of two in the rest."}, "caution": "The crystal's structure or ground state is in some doubt; see the notes after the results.", "values": {"log_moment_slope_with_log_volume": 0.71, "hydrostatic_bulk_modulus_GPa": 15.4}, "structure": {"cell": {"a": 11.376}, "sites": [["Ba", "4a", 0, 0, 0], ["Ca", "4b", 0.5, 0.5, 0.5], ["Ca", "24d", 0, 0.25, 0.25]], "relaxed_in": "r²SCAN", "starting_structure": "a calculated one from the Alexandria database"}, "ground_state": {"method": "r²SCAN", "program": "dft", "energy_above_hull_meV_per_atom": 21, "magnetic_order": "antiferromagnetic"}, "notes_on_the_results": {"notes": ["With 2% less and more volume (steps of 0.02 in ln V), and the shape and atoms relaxed, in the same magnetic order, the pressure changes by +0.32 and −0.30 GPa, which is a bulk modulus of 15.4 GPa.", "The integral of the spin density's size, which is 0.59 μB per atom, changes by −1.58% when squeezed and by +1.24% when stretched, so d ln m/d ln V is 0.71.", "The remaining notes are on the crystal's structure and ground state.", "DFT often gives a metal weak moments that the real one lacks, so this one's may not be real.", "In its magnetic order, a distortion strains the crystal by up to 1.1%, which is averaged out in the structure that is given."]}, "run_times": {"this_property": ["r²SCAN relaxation in a fixed cell, 5 runs (16 atoms, 196 k-points, spin-polarised, 1 step): 1.8 to 3.0 min each on 16 vCPUs (Intel Xeon), summing to 12 min."]}}